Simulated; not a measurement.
{"formula": "C8H20Ga2O2", "space_group": "P-1", "property": "effective masses", "method": {"name": "r²SCAN+rVV10 without spin–orbit coupling or phonons, as the bare bands' conductivity masses, averaged over each edge's carriers at 300 K", "program": "The DFT code and BoltzTraP2 26.3.1"}, "notes": ["A carrier's mass is the harmonic mean over directions.", "The distance to the next band is the least at one k-point, among the states within 0.1 eV of the edge.", "A density-of-states mass gives the effective density of states at 300 K, and can lie under the conductivity mass where a band isn't parabolic.", "Values are capped at 50 mₑ. A heavier mass is only rough, and the interpolation's noise can make it far too light.", "Coordinates of k are in the reciprocal axes of the conventional cell.", "The remaining notes are on the crystal's structure and ground state.", "In a crystal of molecules, the gap in r²SCAN+rVV10 was typically 35 to 45% narrower than by G₀W₀ in our tests."], "caution": "Some of these results are doubtful; see the notes after them.", "structure": {"cell": {"a": 7.284, "b": 7.592, "c": 11.999, "alpha": 87.04, "beta": 81.84, "gamma": 64.19}, "sites": [["Ga", "2i", 0.1572, 0.4922, 0.0736], ["Ga", "2i", 0.306, 0.1667, 0.3946], ["H", "2i", -0.0089, 0.1455, 0.5187], ["H", "2i", 0.0205, 0.8999, 0.7087], ["H", "2i", 0.0243, 0.348, 0.5613], ["H", "2i", 0.0893, 0.1704, 0.8437], ["H", "2i", 0.0962, 0.1133, 0.0835], ["H", "2i", 0.0937, 0.6993, 0.2487], ["H", "2i", 0.1656, 0.8072, 0.1272], ["H", "2i", 0.1751, 0.7958, 0.8918], ["H", "2i", 0.1733, 0.5844, 0.5988], ["H", "2i", 0.1891, 0.1095, 0.5987], ["H", "2i", 0.2028, 0.4459, 0.7317], ["H", "2i", 0.3304, 0.8681, 0.2854], ["H", "2i", 0.3552, 0.4851, 0.4068], ["H", "2i", 0.4184, 0.1758, -0.0266], ["H", "2i", 0.467, 0.1743, 0.1145], ["H", "2i", 0.4165, 0.7253, 0.5756], ["H", "2i", 0.4867, 0.2055, 0.6206], ["H", "2i", 0.559, 0.8985, 0.2496], ["H", "2i", 0.5108, 0.3416, 0.2885], ["H", "2i", 0.4595, 0.6846, -0.0113], ["C", "2i", 0.0406, 0.7652, 0.7529], ["C", "2i", 0.0457, 0.7662, 0.8775], ["C", "2i", 0.0725, 0.7313, 0.1606], ["C", "2i", 0.1061, 0.1965, 0.531], ["C", "2i", 0.1294, 0.5829, 0.6888], ["C", "2i", 0.4224, 0.2653, 0.0406], ["C", "2i", 0.44, 0.9073, 0.3188], ["C", "2i", 0.452, 0.335, 0.377], ["O", "2i", 0.0672, 0.5851, 0.9233], ["O", "2i", 0.0934, 0.3185, 0.2766]], "relaxed_in": "r²SCAN+rVV10", "starting_structure": "a measured one from the Crystallography Open Database"}, "values": {"electron_mass_mₑ": 0.77, "electron_masses_by_direction_mₑ": {"at 10° from the normal to the ab plane": 0.66, "at 16° from the normal to the bc plane": 0.72, "at 16° from b": 1.0}, "electron_density_of_states_mass_mₑ": 0.77, "effective_density_of_conduction_states_at_300_K_per_cm3": 1.7e+19, "conduction_bottom_at": "Γ", "distance_to_the_next_conduction_band_eV": 0.63, "hole_mass_mₑ": 7.8, "hole_masses_by_direction_mₑ": {"at 6° from b": 3.4, "at 9° from the normal to the bc plane": 12, "normal to the ab plane": "over 50"}, "hole_density_of_states_mass_mₑ": 6.4, "effective_density_of_valence_states_at_300_K_per_cm3": 4e+20, "valence_top_at": "zone-boundary point k = (0.5, 0, 0.5)", "distance_to_the_next_valence_band_eV": 0.01}, "ground_state": {"method": "r²SCAN+rVV10", "program": "dft", "energy_above_hull_meV_per_atom": 200, "magnetic_order": "none"}, "notes_on_the_results": {"notes": ["Holes, whose edge lies at the zone-boundary point k = (0.5, 0, 0.5): 3.44 mₑ at 6° from b, 11.5 at 9° from the normal to the bc plane and 130 normal to the ab plane, with a harmonic mean of 7.79. Their density-of-states mass, with all bands and valleys, is 6.36 mₑ. At the edge's own wavevector, the next band lies 0.08 eV lower. Among the states within 0.1 eV of the edge, that vertical distance falls to about 0.01 eV.", "The remaining notes are on the crystal's structure and ground state.", "Its volume ends 7% smaller than in the measured structure from which it began. The calculation leaves out thermal and zero-point expansion."], "on_the_method": {"known_error": "We have no test on crystals of molecules or on bands as narrow as its holes', whose masses depend strongly on the functional, and whose real carriers often hop as small polarons."}}, "run_times": {"this_property": ["r²SCAN+rVV10 single point with band energies, 5 runs (64 atoms, 18 k-points): from 22 s (bands at 267 k-points) to 61 s (bands at 242 k-points) on 16 vCPUs, summing to 3.1 min.", "BoltzTraP2, band interpolation and Boltzmann transport (64 atoms, 6 bands, 525 irreducible k-points): 7 s on 4 vCPUs (AMD EPYC).", "Together these used 51 vCPU-minutes."]}}